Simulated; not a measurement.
{"formula": "Sc2HfNi4Ge2Si2", "space_group": "Immm", "property": "optical response and colour of a metal", "method": {"name": "r²SCAN", "program": "dft", "known_error": "In our tests on 21 metals, its reflectance near 633 nm missed the measured one by 4 percentage points in the median, but by 19 to 28 in copper, TiN and AuAl₂, and in an earlier test by 38 in VN."}, "notes": ["The spectrum is that of independent particles, without local fields or spin–orbit coupling. The free electrons' damping isn't calculated, but taken as 0.1 eV. The transitions between bands are smeared by 0.1 eV, and their lifetimes, which would smooth peaks and dips, are left out.", "A reflectance is a flat surface's at normal incidence, and the colour is that of its mirror reflection in daylight. They and ε are means over polarisations. The film is free-standing and has that mean ε, and the sunlight is AM1.5G. The sphere is far smaller than the wavelength, and a value for a range is a mean over photon energy.", "The lowest plasmon is taken as the first energy at which ε₁ rises through zero with an ε₂ under 2, or under 5 if that zero is sharp. The strongest peak of energy loss can lie far higher. Over 8 eV ε₁ often grazes zero, so the plasmon can be many eV wide, and another zero could have counted. Its energy hasn't been tested against measurement."], "values": {"unscreened_plasma_energy_of_free_electrons_eV": 2.79, "least_unscreened_plasma_energy_over_polarisations_eV": 2.36, "polarisation_of_plasmon_and_onset": "along a", "lowest_plasmon_eV": 18.26, "interband_onset_eV": null, "reflectance_percent": {"450 nm": 46, "550 nm": 49, "633 nm": 48, "650 nm": 48}, "permittivity_at_633_nm": {"ε1": 5.7, "ε2": 18}, "interband_ε2": {"0.5 eV": 34, "0.75 eV": 22, "1 eV": 28, "1.25 eV": 27, "1.5 eV": 24, "2 eV": 18, "3 eV": 14, "5 eV": 10}, "colour_CIELAB": {"L*": 75, "a*": -3, "b*": 2, "C*": 4}, "sunlight_absorbed_by_an_opaque_piece_percent": 48, "daylight_through_a_10_nm_film_percent": 24, "width_of_hyperbolic_range_eV": 0.0, "absorption_of_a_small_sphere_in_water_um2_per_um3": {"400 to 700 nm": 14, "700 to 1350 nm": 4.9}, "mean_interband_ε2_from_800_to_2500_nm": 26}, "structure": {"cell": {"a": 3.826, "b": 6.454, "c": 12.75}, "sites": [["Sc", "4i", 0, 0, 0.3723], ["Hf", "2b", 0, 0.5, 0.5], ["Ni", "8l", 0, 0.1962, 0.1815], ["Ge", "4g", 0, 0.2989, 0], ["Si", "4j", 0.5, 0, 0.2175]], "relaxed_in": "r²SCAN", "starting_structure": "a calculated one from the Open Quantum Materials Database"}, "ground_state": {"method": "r²SCAN", "program": "dft", "energy_above_hull_meV_per_atom": 12, "magnetic_order": "none"}, "notes_on_the_results": {"notes": ["The free electrons' plasma energy is 2.79 eV (3.5 along a, 2.4 along b and 2.4 along c). The plasmon is given for light polarised along a, where the crystal conducts best. That polarisation's ε₁ first rises through zero at 0.75 eV, but with an ε₂ of 18 that is too damped to count as a plasmon. The lowest zero that is sharp, or has little loss, is the plasmon at 18.26 eV.", "For light polarised along a, the ε₂ of the transitions between bands is already over 1 at 0.3 eV, the lowest energy that is looked at, so no onset is given. A clear window, in which it stays under 1 just above the plasmon, is looked for only where the plasmon lies under 5 eV.", "At 633 nm, depending on the polarisation, it reflects 45% along a, 47% along b and 50% along c, a contrast of 5 points.", "The absorption of a small sphere of it in water has no strong, clear peak between 0.5 and 5 eV, but rises to 46 μm² per μm³ by 5 eV. The sphere's plasmon needs ε₁ near −3.5 and a small ε₂.", "From 4.93 eV to 6.06 eV, ε₁ is negative for one polarisation and positive for another, and that is the widest of several such stretches. But to count as hyperbolic it has to be larger in size than ε₂ in both, and no such range is 0.05 eV wide. Within that stretch it comes nearest at 5.21 eV, where ε is −0.48 + 11i along a, −1.3 + 8.9i along b and 1.2 + 8.4i along c."]}, "run_times": {"this_property": ["r²SCAN single point with independent-particle optics (11 atoms, 432 k-points, 163 bands, k·p interpolation between the k-points): 3.4 min on 4 vCPUs (AMD EPYC)."]}}